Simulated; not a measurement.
{"formula": "AgCl", "space_group": "Fm-3m", "property": "the elastic constants, and the bulk, shear and Young's moduli", "method": {"name": "small strains, starting from the crystal as relaxed in BEEF-vdW", "program": "VASP 6.6.1", "run_in": "BEEF-vdW", "as_run": ["VASP strained the relaxed crystal, in BEEF-vdW."], "in_general": "The cell is strained slightly along each independent direction, its atoms are relaxed, and the elastic constants are read from the stresses, in the ground state's own method and magnetic order. The moduli are Hill's means for a dense polycrystal at 0 K. They say how a perfect crystal gives at first, and nothing of when it yields or breaks. Our DFT code, VASP or ABINIT gives the forces and stresses, and our own scripts fit the constants to them. Outside our DFT code they also relax the atoms, and they correct VASP's stress for its cutoff."}, "notes": ["VASP strained the relaxed crystal, in BEEF-vdW."], "values": {"bulk_modulus_in_GPa": 35, "shear_modulus_in_GPa": 7, "Young's_modulus_in_GPa": 20}, "structure": {"cell": {"a": 5.702}, "sites": [["Ag", "4a", 0, 0, 0], ["Cl", "4b", 0.5, 0.5, 0.5]], "relaxed_in": "BEEF-vdW", "starting_structure": "a measured one from the Crystallography Open Database"}, "notes_on_the_results": {"notes": ["Elastic constants in GPa (atoms relaxed under strains of about 1%): C₁₁ = 46.5, C₁₂ = 28.9, C₄₄ = 6.3.", "A polycrystal, by Hill's mean: bulk modulus 34.7 GPa, shear modulus 7.2 GPa, Young's modulus 20.3 GPa, Poisson's ratio 0.40."]}, "run_times": {"this_calculation": ["The learned potential PET-OMat, finite-difference Hessian to precondition DFT's relaxation, 2 runs (2 atoms): 1 s each on 4 vCPUs (AMD EPYC).", "VASP, BEEF-vdW relaxation in a fixed cell for the elastic constants, 2 runs (2 atoms, 7×7×7 k-mesh, 1 step): 22 to 23 s each on 16 vCPUs (AMD EPYC).", "Together these used 12 vCPU-minutes."]}}